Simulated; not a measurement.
{"formula": "Ca2Ir7Al12", "space_group": "P-6", "property": "orbital make-up of the electronic states", "method": {"name": "r²SCAN, with Löwdin's projections of the states", "program": "our DFT code", "known_error": "In our tests on 61 crystals, our DFT code and VASP agreed within 0.05 eV on a centre and 1 point on a share nine times in ten, but another choice of orbitals often changes a share by 10 to 60% of itself, and typically moves a centre by 0.1 eV, or by 0.3 for an early metal's d and 0.7 for a metal's p."}, "notes": ["Our DFT code projects the states on free atoms' orbitals, made orthogonal by Löwdin's method, and our own script averages over energy, so counts and shares are approximate.", "A shell's centre is the mean energy of the middle 80% of its filled states, over all its element's atoms, and its marks are the means around their 10% and 90% points. Its count includes its share of the bonds, so a formally empty shell has one too.", "Energies are from the Fermi level, and states are counted down to −12 eV, or −17 for Al 3p. A shell may have gaps between its marks, so its centre is a mean and needn't be a level. Weight in a distant band can pull a mark far out, and the centre too.", "Densities of states are of both spins, and are converged to about 5%, except beside narrow peaks and in dips. Those at the Fermi level are averaged over about 0.1 eV, so beside a steep edge they take in its tail.", "The rest of the states lies in shells that aren't named, such as most elements' outer s, or in no orbital, as between the atoms. Most metals' empty p shells aren't projected on, so their neighbours' counts and shares take in part of that weight.", "The empty d shell of Ca is projected on for the shares, and not for the counts.", "The d shell of Ca is wide enough to take in part of the neighbours' states, so its weight at the Fermi level can be too high.", "These states are calculated without spin–orbit coupling, which would split Ir 5d."], "values": {"filled_shells": {"Ir 5d": {"electrons_per_atom": 8.3, "centre_eV": -3.0, "lower_mark_eV": -5.2, "upper_mark_eV": -1.4}, "Al 3p": {"electrons_per_atom": 2.2, "centre_eV": -3.98, "lower_mark_eV": -8.0, "upper_mark_eV": -0.7}}, "states_at_the_fermi_level_per_eV_per_atom": 0.33, "mean_states_per_eV_per_atom_in_ranges_from_the_fermi_level": {"−1.5 to 0 eV": 0.43, "−0.3 to 0 eV": 0.4, "0 to 0.3 eV": 0.29, "0 to 1.5 eV": 0.28}, "shares_at_the_fermi_level_percent": {"Al 3p": 43, "Ir 5d": 32, "Ca 3d": 7, "the rest": 18}, "states_at_the_fermi_level_per_eV_per_atom_of_its_element": {"Ca 3d": 0.23, "Ir 5d": 0.32, "Al 3p": 0.25}}, "structure": {"cell": {"a": 9.834, "c": 4.079}, "sites": [["Ca", "1a", 0, 0, 0], ["Ca", "1d", "1/3", "2/3", 0.5], ["Ir", "1e", "2/3", "1/3", 0], ["Ir", "3j", 0.0181, 0.4621, 0], ["Ir", "3k", 0.263, 0.2584, 0.5], ["Al", "3j", 0.1645, 0.7664, 0], ["Al", "3j", 0.3794, 0.21, 0], ["Al", "3k", 0.0136, 0.2772, 0.5], ["Al", "3k", 0.5553, 0.4148, 0.5]], "relaxed_in": "r²SCAN", "starting_structure": "a calculated one from the Alexandria database"}, "ground_state": {"method": "r²SCAN", "program": "our DFT code", "energy_above_hull_meV_per_atom": 56, "magnetic_order": "none"}, "notes_on_the_results": {"notes": ["Within 1.5 eV of the Fermi level the density of states, per eV and atom and averaged over about 0.1 eV, is highest (0.57) at −1.35 eV. Within 1.5 eV of the Fermi level it is lowest (0.21) at +1.25 eV."]}, "run_times": {"this_property": ["Our DFT code, r²SCAN single point with density of states, 2 runs (21 atoms, 144 k-points, 1,024-point k-mesh for the density of states): 52 to 53 s each on 16 vCPUs (AMD EPYC).", "Of these, the runs added for the analysis of the shells (methods run: r²SCAN) used 14 vCPU-minutes.", "Of these, the runs added for the analysis of the Fermi level (methods run: r²SCAN) used 14 vCPU-minutes.", "A calculation may also rest on runs that weren't added for it."]}}